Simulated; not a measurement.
{"material": "amorphous SiO₂/largely crystalline HfO₂ with an oxide layer of Ge, at 10.9×10¹⁴ cations/cm²", "family": "thinner and thicker dipole layers between amorphous silica and largely crystalline hafnia", "design": {"dopant": "Ge", "codopant": null, "share": 50, "cations": 12}, "added_cations_1e14_per_cm2": {"Ge": 10.88}, "method": "Learned potentials made this structure. NEP89 quenched the two films, and PET-MAD relaxed them, and then, with every mass set to 25 u, melted the middle of the stack at 5000 K, held it at 3200 K for 4.5 ps, cooled it to 1400 K in 9 ps and then to 100 K, and relaxed it. r²SCAN at 500 eV (PAW, Γ point, dipole correction) then relaxed it for up to 12 steps, towards 0.12 eV/Å. Atoms tagged 0 stayed where the potentials put them, and those tagged 2 moved as one body. The undoped stacks' and crystalline oxides' values were calculated beforehand in the DFT code, with the same PAW files. A threshold shift is the vacuum step of a blank, which is the same stack with a layer of HfO₂, less this stack's. The blank's layer has as many cations as this one. What HSE06 adds to the blank is taken from a blank with eight. No cell was tested for whether bonds still join the silica to the hafnia.", "check_against_measurements": "At this dose the method failed its check. With La, Al and Y, mean shifts from the blank were 0.37 V off, where predicting no shift gives 0.29, though the three came out in the measured order. From the stack with no layer, which wasn't the check's zero, they were 0.20 V off. The measured values were interpolated or scaled from other doses, and the other elements and quantities are unchecked at this one. No measured shift was compared for Ge.", "limits": "There is no silicon channel, gate metal or fixed charge, and the layer was put at the interface by hand. The potentials have no explicit long-range electrostatics. PET-MAD's energies favour large dipoles more than r²SCAN's do, so it probably exaggerates differences between layers. The slab's free faces can set its gap. The melt's height is fixed by an assumed volume for each oxide, which the added thickness mostly repeats.", "note": "This is one small glass. Its step scatters from glass to glass by 0.6 to 1.2 V, depending on the layer, so only the mean of many is a prediction. A state's shares are as the DFT code divides it among the atoms, and another division would give other shares.", "zero_of_the_shifts": "The blank only adds HfO₂ to HfO₂, which should shift nothing, yet its vacuum step lies 0.41 ± 0.05 V from that of the stack with no layer, for an unknown cause. So the zero of these shifts is unsure by about that much, and those from the blank were mostly more negative than the measured ones. This layer's mean shift is negative from the blank and positive from the stack with no layer, so the calculation doesn't show which way it moves a threshold.", "threshold_shift_of_all_cells_V": {"mean": -0.323, "standard_error": 0.074, "cells": 127, "mean_from_the_stack_with_no_layer": 0.088}, "r2SCAN": {"vacuum_step_hafnia_less_silica_eV": -1.284, "slab_gap_eV": 3.776, "highest_filled_state_shares": {"O": 0.95, "Si": 0.0, "Hf": 0.05, "Ge": 0.0}, "lowest_empty_state_shares": {"O": 0.6, "Si": 0.05, "Hf": 0.05, "Ge": 0.3}, "threshold_shift_V": -0.185, "largest_force_left_eV_per_angstrom": 0.107, "dopants": {"Ge": {"effective_coordination_number": 4.01, "oxygen_bond_angstrom": 1.756, "share_of_its_oxygens_on_Si": 0.27, "share_of_its_oxygens_on_Hf": 0.51}}, "Si_O_Si_bridges": 40, "oxygens_on_one_Si": 16, "O_O_bonds": 0}, "structure_from_the_learned_potentials": {"cell_angstrom": [10.5, 10.5, 31.0], "elements": "O O Si O O O O O O O Si O O O Si Si O O Si Si O O Si Si O O Si O Si Si O Si Si Si Si Si O Si Si O Si O Si O O O O O Si O O O O O O Si O O O O O O O Si O O Si O O O O O O Hf Hf Hf O O O Hf O O O O O Hf O O O Hf Hf Hf O O O Hf O O O O O Hf O O O O O O O Hf O O O O Hf O Hf O O Hf Hf O O O Hf O O O O O Hf O Hf Hf Hf Hf O Hf O O O Hf O Hf Ge O O O Ge O Ge O O Ge Ge Ge O O O O O Ge Ge O Ge O O Ge O O O O Ge O O Ge O O O O", "tags": "101000101101001011110110100000111000111111111010111100001000001000010111221122212111221111121222212112122121221211111212211122222221111211122221111111111111111111111111111111111111", "positions_angstrom": [[8.695, 8.894, 10.356], [10.096, 2.97, 6.367], [1.46, 9.943, 11.488], [10.276, 7.886, 8.49], [8.275, 9.634, 7.847], [0.673, 5.413, 7.609], [8.249, 4.513, 10.772], [6.567, 9.819, 5.702], [1.161, 6.399, 10.066], [0.001, 3.031, 11.133], [7.968, 6.648, 6.716], [5.477, 0.46, 10.996], [10.433, 0.871, 7.912], [6.603, 4.826, 8.708], [5.088, 6.837, 11.737], [10.237, 1.318, 6.357], [5.352, 6.08, 13.139], [1.308, 5.359, 14.963], [1.213, 2.398, 12.034], [2.317, 5.626, 10.874], [8.426, 7.992, 5.86], [2.757, 2.559, 11.465], [4.262, 5.42, 17.233], [3.906, 7.888, 8.266], [8.006, 6.013, 17.439], [9.047, 0.356, 5.733], [1.273, 0.52, 8.743], [5.052, 3.951, 6.887], [8.095, 9.594, 6.234], [8.754, 8.41, 8.799], [5.931, 0.404, 18.271], [4.548, 9.573, 11.006], [3.029, 2.847, 9.862], [2.573, 0.771, 6.203], [4.541, 2.48, 7.337], [5.128, 10.182, 6.367], [1.115, 9.96, 9.904], [5.259, 9.479, 18.096], [9.249, 8.878, 11.889], [8.67, 10.13, 12.787], [6.705, 4.726, 10.31], [6.175, 6.166, 10.775], [0.824, 4.722, 13.576], [2.821, 4.455, 9.848], [1.661, 5.249, 12.295], [2.347, 10.496, 7.638], [1.569, 8.05, 19.874], [4.578, 6.407, 8.117], [9.14, 3.238, 10.277], [5.722, 2.074, 15.833], [5.852, 3.455, 10.942], [6.432, 8.376, 17.73], [7.896, 7.128, 8.285], [5.435, 1.147, 7.049], [3.135, 2.264, 6.541], [9.962, 4.317, 7.329], [1.034, 3.107, 13.495], [4.354, 2.448, 8.944], [2.32, 7.533, 8.027], [6.473, 6.124, 6.359], [8.878, 5.3, 6.606], [1.109, 0.936, 5.522], [4.212, 8.771, 9.624], [0.96, 6.769, 8.503], [9.624, 3.639, 8.776], [4.681, 8.892, 7.253], [5.628, 5.337, 7.51], [1.813, 1.971, 9.239], [3.78, 10.468, 5.443], [0.393, 8.829, 12.028], [10.035, 7.412, 15.14], [6.808, 1.966, 13.11], [5.85, 5.601, 23.546], [7.105, 2.099, 25.127], [6.292, 4.19, 21.296], [0.977, 4.862, 18.202], [8.573, 5.603, 23.733], [5.851, 2.1, 23.545], [5.813, 0.35, 25.502], [9.526, 1.91, 17.681], [5.811, 7.356, 25.502], [4.183, 10.441, 21.841], [5.723, 2.885, 19.933], [0.779, 2.636, 18.566], [0.558, 3.852, 25.494], [9.689, 7.351, 24.02], [4.664, 5.284, 20.378], [2.237, 2.134, 20.983], [8.697, 1.394, 19.324], [8.107, 7.959, 16.811], [5.944, 9.555, 21.476], [7.107, 9.098, 25.127], [8.027, 3.242, 21.429], [3.325, 2.102, 23.742], [5.853, 9.096, 23.544], [9.687, 3.851, 24.019], [0.559, 0.351, 25.495], [7.088, 8.217, 20.477], [8.575, 9.1, 23.734], [1.912, 10.416, 19.092], [7.559, 4.145, 15.108], [4.437, 7.354, 24.032], [4.368, 6.762, 18.123], [8.254, 7.35, 25.55], [2.999, 3.852, 25.554], [4.642, 7.724, 21.648], [5.811, 3.854, 25.503], [2.033, 4.801, 20.011], [8.252, 3.851, 25.546], [1.85, 9.1, 25.127], [0.083, 3.936, 21.853], [0.557, 7.351, 25.495], [10.216, 5.728, 19.596], [4.453, 3.602, 22.035], [2.898, 8.775, 21.238], [9.996, 1.043, 21.623], [5.672, 2.357, 17.875], [0.601, 5.595, 23.538], [9.714, 7.117, 21.769], [1.851, 5.599, 25.126], [7.106, 5.601, 25.127], [2.15, 7.253, 22.165], [2.852, 7.422, 14.994], [7.299, 0.433, 21.596], [9.688, 0.352, 24.022], [3.323, 9.104, 23.742], [2.998, 0.352, 25.557], [3.323, 5.603, 23.74], [0.598, 2.099, 23.54], [8.254, 0.35, 25.549], [4.439, 0.352, 24.033], [9.254, 8.254, 18.495], [8.695, 6.987, 20.084], [0.712, 8.916, 18.285], [5.427, 6.955, 19.8], [4.439, 3.854, 24.03], [0.219, 0.198, 14.488], [3.611, 3.503, 20.25], [7.656, 2.981, 17.599], [0.6, 9.097, 23.54], [8.571, 2.1, 23.733], [1.852, 2.101, 25.126], [2.997, 7.352, 25.555], [0.899, 5.921, 21.4], [8.175, 4.444, 16.752], [4.859, 5.706, 15.74], [1.415, 8.957, 16.375], [5.37, 8.433, 14.822], [0.738, 2.333, 21.738], [7.144, 5.718, 20.209], [9.011, 6.609, 13.931], [8.244, 9.44, 15.556], [8.534, 1.596, 15.234], [3.775, 8.881, 15.382], [5.713, 6.725, 14.678], [8.386, 1.609, 21.0], [10.286, 0.14, 17.429], [7.511, 6.793, 14.935], [5.257, 4.298, 17.772], [0.967, 0.826, 12.129], [3.062, 9.804, 11.669], [1.266, 7.01, 15.657], [1.535, 0.048, 15.566], [2.75, 4.828, 17.302], [8.999, 0.046, 14.48], [2.967, 10.203, 14.576], [8.66, 7.495, 12.503], [2.082, 1.428, 18.271], [4.049, 9.458, 17.021], [3.59, 6.557, 11.207], [2.014, 1.426, 16.503], [9.72, 5.105, 13.442], [6.545, 1.871, 11.368], [9.897, 4.005, 16.993], [4.683, 9.029, 19.595], [7.011, 2.467, 14.779], [0.902, 6.792, 17.376], [5.33, 8.438, 11.883], [8.112, 1.93, 10.487], [3.61, 2.211, 18.588]]}, "structure_after_r2SCAN": {"cell_angstrom": [10.5, 10.5, 31.0], "elements": "O O Si O O O O O O O Si O O O Si Si O O Si Si O O Si Si O O Si O Si Si O Si Si Si Si Si O Si Si O Si O Si O O O O O Si O O O O O O Si O O O O O O O Si O O Si O O O O O O Hf Hf Hf O O O Hf O O O O O Hf O O O Hf Hf Hf O O O Hf O O O O O Hf O O O O O O O Hf O O O O Hf O Hf O O Hf Hf O O O Hf O O O O O Hf O Hf Hf Hf Hf O Hf O O O Hf O Hf Ge O O O Ge O Ge O O Ge Ge Ge O O O O O Ge Ge O Ge O O Ge O O O O Ge O O Ge O O O O", "tags": "101000101101001011110110100000111000111111111010111100001000001000010111221122212111221111121222212112122121221211111212211122222221111211122221111111111111111111111111111111111111", "positions_angstrom": [[8.663, 8.762, 10.38], [10.096, 2.97, 6.367], [1.45, 9.829, 11.466], [10.276, 7.886, 8.49], [8.275, 9.634, 7.847], [0.673, 5.413, 7.609], [8.246, 4.447, 10.773], [6.567, 9.819, 5.702], [1.168, 6.362, 10.064], [-0.007, 2.905, 11.111], [7.968, 6.648, 6.716], [5.475, 0.372, 10.976], [10.433, 0.871, 7.912], [6.603, 4.826, 8.708], [5.07, 6.74, 11.787], [10.237, 1.318, 6.357], [5.338, 5.887, 13.132], [1.338, 5.043, 15.01], [1.201, 2.243, 12.004], [2.292, 5.575, 10.909], [8.426, 7.992, 5.86], [2.745, 2.408, 11.435], [4.378, 4.859, 17.208], [3.906, 7.888, 8.266], [8.141, 5.528, 17.5], [9.047, 0.356, 5.733], [1.273, 0.52, 8.743], [5.052, 3.951, 6.887], [8.095, 9.594, 6.234], [8.754, 8.41, 8.799], [6.136, -0.125, 18.242], [4.549, 9.488, 11.039], [3.024, 2.804, 9.863], [2.573, 0.771, 6.203], [4.541, 2.48, 7.337], [5.128, 10.182, 6.367], [1.121, 9.944, 9.883], [5.458, 8.937, 18.151], [9.273, 8.656, 11.886], [8.638, 9.856, 12.795], [6.7, 4.67, 10.312], [6.151, 6.1, 10.794], [0.855, 4.504, 13.588], [2.824, 4.406, 9.9], [1.636, 5.136, 12.312], [2.347, 10.496, 7.638], [1.538, 7.84, 20.146], [4.578, 6.407, 8.117], [9.136, 3.176, 10.261], [5.814, 1.584, 15.817], [5.865, 3.378, 10.934], [6.57, 7.828, 17.677], [7.896, 7.128, 8.285], [5.435, 1.147, 7.049], [3.135, 2.264, 6.541], [9.962, 4.317, 7.329], [1.081, 2.91, 13.473], [4.354, 2.448, 8.944], [2.32, 7.533, 8.027], [6.473, 6.124, 6.359], [8.878, 5.3, 6.606], [1.109, 0.936, 5.522], [4.228, 8.712, 9.641], [0.96, 6.769, 8.503], [9.624, 3.639, 8.776], [4.681, 8.892, 7.253], [5.628, 5.337, 7.51], [1.801, 1.981, 9.193], [3.78, 10.468, 5.443], [0.419, 8.661, 11.937], [10.068, 7.002, 15.305], [6.797, 1.795, 13.071], [5.952, 4.594, 23.628], [7.206, 1.092, 25.21], [6.369, 3.477, 21.368], [1.116, 4.273, 18.178], [8.675, 4.596, 23.815], [5.952, 1.093, 23.628], [5.914, -0.657, 25.584], [9.6, 1.386, 17.78], [5.913, 6.349, 25.584], [4.217, 9.544, 22.012], [5.806, 2.219, 19.939], [0.91, 2.098, 18.515], [0.66, 2.845, 25.576], [9.791, 6.344, 24.103], [4.704, 4.541, 20.459], [2.336, 1.331, 21.034], [8.881, 1.087, 19.518], [8.298, 7.512, 16.873], [5.987, 8.724, 21.506], [7.208, 8.091, 25.21], [7.999, 2.435, 21.765], [3.427, 1.095, 23.824], [5.955, 8.089, 23.626], [9.789, 2.844, 24.102], [0.66, -0.656, 25.577], [7.171, 7.373, 20.592], [8.676, 8.094, 23.816], [2.026, 9.956, 18.831], [7.641, 3.715, 15.166], [4.539, 6.347, 24.114], [4.438, 6.178, 18.148], [8.356, 6.343, 25.633], [3.101, 2.845, 25.636], [4.661, 6.921, 21.628], [5.913, 2.847, 25.585], [2.114, 4.02, 20.02], [8.354, 2.844, 25.628], [1.951, 8.093, 25.21], [0.111, 2.922, 21.908], [0.659, 6.344, 25.577], [10.322, 4.979, 19.619], [4.575, 2.735, 22.094], [2.83, 7.891, 21.62], [10.042, 0.107, 21.689], [5.801, 1.818, 17.86], [0.702, 4.588, 23.62], [9.749, 6.15, 21.854], [1.953, 4.592, 25.208], [7.208, 4.594, 25.209], [2.194, 6.143, 22.13], [2.985, 6.954, 15.217], [7.35, -0.392, 21.516], [9.79, -0.655, 24.104], [3.424, 8.097, 23.824], [3.1, -0.655, 25.639], [3.425, 4.596, 23.822], [0.699, 1.092, 23.622], [8.356, -0.657, 25.631], [4.54, -0.655, 24.115], [9.341, 7.641, 18.65], [8.786, 6.228, 20.099], [0.759, 8.454, 18.416], [5.499, 6.194, 19.823], [4.541, 2.847, 24.113], [0.232, -0.464, 14.425], [3.705, 2.74, 20.316], [7.773, 2.463, 17.611], [0.701, 8.09, 23.622], [8.672, 1.094, 23.816], [1.953, 1.094, 25.208], [3.099, 6.345, 25.637], [0.861, 4.868, 21.472], [8.295, 3.959, 16.793], [5.014, 5.179, 15.732], [1.415, 8.504, 16.437], [5.475, 8.016, 14.923], [0.835, 1.344, 21.804], [7.23, 4.928, 20.203], [9.07, 6.334, 13.98], [8.231, 8.975, 15.547], [8.603, 1.175, 15.176], [3.898, 8.425, 15.526], [5.793, 6.313, 14.727], [8.446, 0.868, 21.166], [10.106, -0.473, 17.556], [7.581, 6.36, 14.965], [5.406, 3.781, 17.786], [0.927, 0.68, 12.154], [3.05, 9.723, 11.667], [1.346, 6.634, 15.812], [1.568, -0.498, 15.477], [2.868, 4.26, 17.233], [8.996, -0.404, 14.505], [3.072, 9.686, 14.63], [8.792, 7.252, 12.549], [2.2, 0.953, 18.062], [4.169, 8.998, 17.151], [3.557, 6.504, 11.271], [1.832, 0.984, 16.336], [9.75, 4.838, 13.457], [6.549, 1.783, 11.34], [10.007, 3.502, 16.998], [4.992, 8.416, 19.636], [7.083, 2.072, 14.772], [1.056, 6.317, 17.535], [5.3, 8.345, 11.936], [8.104, 1.87, 10.441], [3.719, 1.693, 18.464]]}, "run_times": ["melt and quench of 2 cells with the learned potential PET-MAD, 64 runs (180 atoms): 3,212 to 9,440 s each on 4 vCPUs (AMD EPYC, Intel Xeon).", "r²SCAN relaxation, 128 runs (180 atoms): 86 to 940 s each on 16 vCPUs (AMD EPYC, Intel Xeon).", "HSE06 single point, 4 runs (180 atoms): 495 to 1,134 s each on 16 vCPUs (AMD EPYC)."]}